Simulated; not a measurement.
{"material": "A free film of polar orthorhombic (Pca2₁) Hf0.5Zr0.5O2 with (100) faces, 8 layers of cations thick, at its crystal's own lattice, bare", "series": ["A free film of polar orthorhombic (Pca2₁) Hf0.5Zr0.5O2 with (100) faces, at its crystal's own lattice, bare. What changes is the thickness.", "A free film of a compound in the phase polar orthorhombic (Pca2₁) with (100) faces, 8 layers of cations thick, at its crystal's own lattice, bare. What changes is the compound.", "A free film of Hf0.5Zr0.5O2 with faces that come from the fluorite cube's {100}, 8 layers of cations thick, at its crystal's own lattice, bare. What changes is the phase and its face.", "A free film of polar orthorhombic (Pca2₁) Hf0.5Zr0.5O2 with (100) faces, 8 layers of cations thick, bare. What changes is the strain.", "A free film of polar orthorhombic (Pca2₁) Hf0.5Zr0.5O2 with (100) faces, 8 layers of cations thick, at its crystal's own lattice, with both faces ended alike. What changes is the ending."], "method": "Plane-wave PAW DFT in VASP 6.6.1, with static nuclei and a 600 eV cutoff, on a neutral periodic film of Zr8Hf8O32 with 14 Å of vacuum and a dipole correction. It was cut from the crystal's r²SCAN+rVV10 structure (indexed on a cell of 5.248, 5.039 and 5.061 Å at 90.0°, 90.2° and 90.0°), with a face of 5.039 × 5.061 Å at 90.0°. Hf and Zr fill alternate planes, which cross the film. Energies are on a 2×2 k-mesh that is shifted off Γ. Levels are on a 2×2 one with Γ, which can miss a band's edge, and so are HSE06's energies, as differences from r²SCAN+rVV10's. One-shot HSE06 is HSE06's energy and levels on r²SCAN+rVV10's orbitals, without self-consistency. There is no vibrational energy, substrate or electrode. The learned potential PET-MAD, with an electrostatic term of ours, relaxed 314 arrangements of a face on 1 cut between the layers of cations, with the inside held, and then 10 whole films. It also relaxed 14 starts made from the forms that like films take at another thickness or strain, in a smaller cell or in a like compound, or from its own with Hf and Zr exchanged. With steps from PET-MAD, r²SCAN+rVV10 relaxed 1 structure. No larger cell was searched, and no other phase unless this film or a like one fell into it. Every atom was free, with no symmetry. The other functionals' values are single points on that structure and on its crystal's. Quantum ESPRESSO's are from its version 7.5, on PseudoDojo's norm-conserving files at 90 Ry. By our own marks, a film keeps its phase if at most a twentieth of its middle layers' bonds break, as few are new, and as vectors they lie within 0.35 Å of the crystal's on average. A bond that moves by over 1.2 Å counts as broken.", "known_errors": ["r²SCAN+rVV10's bare surface energies, as means over Wulff shapes, against 17 measured on oxides, nearly all by calorimetry on powders: 28% off on average (our mark is 25%), and 7 are too large in size; the changes between them are 79% off (mark 50%), and 37 of 49 go the right way. This missed our marks. The measurements disagree too: monoclinic ZrO2 has 3.45 J/m² by its heat of solution (Radha et al., 2009), and 1.93 by that of adsorbing water (Drazin and Castro, 2015).", "r²SCAN+rVV10's shifts of the outer atoms, against 18 from diffraction on TiO2, Al2O3, MgO and ZnO: 64% off on average (our mark is 40%), and 12 are too large in size; 16 of 18 have the right sign. This missed our marks.", "The crystals' ionisation energies in HSE06, one-shot or self-consistent, against 9 from photoemission on oxides and GaN: 7% off on average (our mark is 10%), and 3 are too large in size; the changes between them are 71% off (mark 50%), and 24 of 27 go the right way. This missed our marks.", "A search with twice the effort, from another seed, found a lower form, by over 0.02 J/m², in 0 of 40 bare films that keep their phase. The largest gain was 0.00 J/m², or 0% of their mean surface energy.", "The records give the forms so found, but a film with no such start may have missed as much.", "In PBEsol, Quantum ESPRESSO's energies for each area differ from VASP's by 1.1% on average, in 82 of our bare films.", "On average over the 306 of our bare Hf0.5Zr0.5O2 films that had both, one-shot HSE06 differs from self-consistent HSE06 by 0.2% in the energy for each area, +0.05 eV (+0.6%) in the ionisation energy and +0.13 eV (+2.4%) in the gap."], "thickness_at_the_crystal's_density_nm": 2.1, "r²SCAN+rVV10_phase": "Of the 70 bonds that its middle has as cut, it has broken 0, and it has made 0 new. As vectors they lie 0.07 Å from the crystal's. The coordination there is 6.6. So it keeps its phase.", "energies": {"about": "The film's energy over that of its crystal, for the area of its two faces, so it's their mean.", "surface_energy_J_per_m2": {"r²SCAN+rVV10": 1.882, "r²SCAN": 1.609, "PBEsol": 1.55, "LDA": 1.829, "one-shot HSE06": 1.458, "HSE06": 1.455, "PBEsol in Quantum ESPRESSO": 1.54, "spread_as_percent_of_the_main_value": 23}, "the_compound's_usual_phase": "monoclinic (P2₁/c)", "the_film's_energy_over_that_phase's_crystal_meV_per_cation": {"r²SCAN+rVV10": 413.2, "r²SCAN": 374.8, "PBEsol": 363.6, "LDA": 407.2, "one-shot HSE06": 356.2, "HSE06": 356.0}, "its_own_crystal's_part_of_that_meV_per_cation": {"r²SCAN+rVV10": 38.7, "r²SCAN": 54.6, "PBEsol": 55.2, "LDA": 43.3, "one-shot HSE06": 66.1, "HSE06": 66.5}}, "r²SCAN+rVV10_stress": {"about": "The film's stress beyond its crystal's, as the mean of its two faces. It's positive where a face would shrink, and x is along the cell's first axis.", "surface_stress_N_per_m": {"xx": 1.15, "yy": 0.97, "xy": -5.64}}, "r²SCAN+rVV10_polarisation": {"the_crystal's_bound_charge_by_formal_charges": "0.04 e on each face of the cell (3 μC/cm²), positive on the top", "cations'_mean_shift_against_the_anions_along_x_y_and_the_normal_A": {"in_the_crystal": [0.0, -0.288, 0.015], "in_the_film's_middle": [0.004, -0.263, 0.006]}, "about_that_shift": "The film's is the crystal's, plus the mean change in each middle cation's offset from the centre of the 8 anions that are its nearest in the unstrained crystal.", "that_shift_in_the_middle_along_the_crystal's_as_percent_of_it": 91}, "levels_eV": {"the_top's_vacuum_over_the_bottom's": {"r²SCAN+rVV10": -0.3, "r²SCAN": -0.3, "PBEsol": -0.27, "LDA": -0.26, "HSE06": -0.3}, "about_the_edges": "Against the vacuum beside each face. The film's own edges are its last filled and first empty levels, wherever in the film they lie. The crystal's edges are those of the bulk, placed by the mean potential at the middle layers' cations, so they leave out surface states and confinement.", "the_film's_own_edges": {"r²SCAN+rVV10": {"top": {"ionisation_energy": 7.29, "electron_affinity": 3.5}, "bottom": {"ionisation_energy": 7.59, "electron_affinity": 3.8}, "gap": 3.79}, "one-shot HSE06": {"top": {"ionisation_energy": 8.06, "electron_affinity": 3.04}, "bottom": {"ionisation_energy": 8.36, "electron_affinity": 3.33}, "gap": 5.02}, "HSE06": {"top": {"ionisation_energy": 8.01, "electron_affinity": 3.11}, "bottom": {"ionisation_energy": 8.31, "electron_affinity": 3.41}, "gap": 4.9}}, "the_crystal's_edges": {"r²SCAN+rVV10": {"top": {"ionisation_energy": 7.75, "electron_affinity": 3.27}, "bottom": {"ionisation_energy": 8.05, "electron_affinity": 3.56}, "gap": 4.49}, "one-shot HSE06": {"top": {"ionisation_energy": 8.5, "electron_affinity": 2.8}, "bottom": {"ionisation_energy": 8.8, "electron_affinity": 3.09}, "gap": 5.71}, "HSE06": {"top": {"ionisation_energy": 8.5, "electron_affinity": 2.88}, "bottom": {"ionisation_energy": 8.8, "electron_affinity": 3.18}, "gap": 5.62}}}, "r²SCAN+rVV10_structure": {"about": "Coordinations are Hoppe's effective ones, with their weighted bond lengths. An anion's charge is Bader's, with its hydrogens'. A face's anions are those down to 1.2 Å under its outer layer of cations.", "space_group_within_0.05_A": "P1", "its_cut_leaves_two_like_faces": false, "the_crystal": {"coordination": 6.8, "bond_A": 2.139, "bader_charge_e": 2.67, "anions": ["4 O on 3 cations at 2.11 Å, -1.33 e", "4 O on 4 cations at 2.18 Å, -1.34 e"]}, "layers_of_cations_from_the_top": {"coordination": [4.9, 6.2, 6.6, 6.7, 6.7, 6.6, 6.2, 4.8], "bond_A": [2.053, 2.116, 2.131, 2.135, 2.135, 2.132, 2.118, 2.051], "bader_charge_e": [2.59, 2.66, 2.67, 2.67, 2.67, 2.67, 2.66, 2.59]}, "spacings_between_them_A": [2.653, 2.643, 2.633, 2.629, 2.632, 2.644, 2.664], "their_changes_from_the_crystal's_percent": [1.1, 0.7, 0.3, 0.2, 0.3, 0.8, 1.5], "each_face's_anions_and_any_foreign_ones_inside": {"top": ["2 O on 2 cations at 2.02 Å, -1.27 e", "1 O on 3 cations at 2.08 Å, -1.31 e", "1 O on 4 cations at 2.23 Å, -1.34 e"], "bottom": ["2 O on 2 cations at 2.02 Å, -1.27 e", "1 O on 3 cations at 2.08 Å, -1.31 e", "1 O on 4 cations at 2.23 Å, -1.35 e"]}, "cell_A": [[5.039, 0.0, 0.0], [0.0, 5.061, 0.0], [0.0, 0.0, 34.5]], "fractional_positions": {"O": "0.4978 0.9680 0.7977; 0.0138 0.4951 0.7918; 0.9613 0.0357 0.7445; 0.4856 0.4696 0.7385; 0.4779 0.9762 0.7226; 0.9549 0.5493 0.7130; 0.0607 0.0696 0.6684; 0.5337 0.4741 0.6583; 0.5373 0.9794 0.6481; 0.0672 0.5745 0.6350; 0.9395 0.0831 0.5927; 0.4674 0.4782 0.5803; 0.4658 0.9822 0.5728; 0.9332 0.5841 0.5581; 0.0672 0.0891 0.5168; 0.5388 0.4811 0.5036; 0.5389 0.9849 0.4968; 0.0720 0.5878 0.4819; 0.9373 0.0910 0.4406; 0.4648 0.4839 0.4275; 0.4659 0.9872 0.4201; 0.9328 0.5871 0.4059; 0.0609 0.0877 0.3638; 0.5343 0.4865 0.3522; 0.5318 0.9891 0.3422; 0.0639 0.5809 0.3301; 0.9513 0.0726 0.2864; 0.4795 0.4860 0.2776; 0.4773 0.9874 0.2617; 0.9574 0.5550 0.2540; 0.9982 0.0170 0.2073; 0.4932 0.4796 0.2023", "Hf": "0.2634 0.2158 0.7695; 0.7395 0.2229 0.6951; 0.2699 0.2258 0.6189; 0.7345 0.2296 0.5427; 0.2695 0.2326 0.4665; 0.7336 0.2362 0.3901; 0.2644 0.2402 0.3132; 0.7395 0.2490 0.2348", "Zr": "0.7473 0.7303 0.7662; 0.2631 0.7281 0.6868; 0.7388 0.7296 0.6098; 0.2669 0.7314 0.5334; 0.7369 0.7334 0.4572; 0.2651 0.7355 0.3810; 0.7400 0.7386 0.3046; 0.2554 0.7376 0.2285"}}, "run_times": ["a search of the faces with the learned potential PET-MAD, 2 runs (48 atoms): 145 to 307 s each on 16 vCPUs (AMD EPYC, Intel Xeon).", "relaxations with the learned potential PET-MAD, 2 runs (48 atoms): 40 to 57 s each on 8 vCPUs (AMD EPYC, Intel Xeon).", "a film's PBEsol single point in Quantum ESPRESSO (48 atoms): 823 s on 16 vCPUs (AMD EPYC).", "a crystal's PBEsol single point in Quantum ESPRESSO (12 atoms): 73 s on 8 vCPUs (AMD EPYC)."]}